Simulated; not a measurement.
{"formula": "BaPd5As2", "space_group": "Immm", "property": "electric field gradients and quadrupole couplings", "method": {"name": "r²SCAN", "program": "dft", "known_error": "In our tests on 74 crystals, 83 quadrupole couplings of various elements lay typically 10% from the measured ones, and within 25% four times in five, though small ones can be far off."}, "notes": ["The gradients are for atoms at rest. Vzz is the tensor's principal value of largest size. A coupling is the size of eQVzz/h, for the isotope's tabulated quadrupole moment Q (Stone, IAEA, INDC(NDS)-0833, 2021). A site's number counts its element's sites in the structure's order."], "caution": "Some of these results are doubtful; see the notes after them.", "structure": {"cell": {"a": 4.216, "b": 7.186, "c": 9.997}, "sites": [["Ba", "2a", 0, 0, 0], ["Pd", "2d", 0.5, 0, 0.5], ["Pd", "8l", 0, 0.1895, 0.3424], ["As", "4j", 0.5, 0, 0.2603]], "relaxed_in": "r²SCAN", "starting_structure": "a calculated one from the Open Quantum Materials Database"}, "values": {"sites": {"Ba": {"Vzz_1e21_V_per_m2": 2.65, "asymmetry": 0.44, "isotope": "137Ba", "quadrupole_coupling_size_MHz": 15.1, "highest_NQR_line_MHz": 7.81}, "Pd1": {"Vzz_1e21_V_per_m2": null}, "Pd2": {"Vzz_1e21_V_per_m2": null}, "As": {"Vzz_1e21_V_per_m2": -12.6, "asymmetry": 0.78, "Vzz_axis": "along c (towards a neighbouring Pd)", "isotope": "75As", "quadrupole_coupling_size_MHz": 94.6, "highest_NQR_line_MHz": 51.8}}}, "ground_state": {"method": "r²SCAN", "program": "dft", "energy_above_hull_meV_per_atom": 27, "magnetic_order": "none"}, "notes_on_the_results": {"notes": ["In 10²¹ V/m², Vzz comes out as +5.29 (asymmetry 0.84) at Pd1 and +3.17 (asymmetry 0.99) at Pd2. That isn't given as a value, since it's what is left of large parts that cancel, on which our codes have disagreed.", "By Löwdin's projections, As's p orbital along the axis of Vzz holds 1.29 electrons, and the two across it 1.16 each on average. These counts move charge from anions to cations, so they compare only between sites with like neighbours, and to about 0.03 electron. In our tests an imbalance of under 0.2 electron followed the gradient poorly.", "At Ba, a coarser mesh of k-points may change the gradient by up to a quarter, or by 0.04 × 10²¹ V/m² where it is small.", "Where the asymmetry is near 1, Vzz's sign and axis say little."]}, "run_times": {"this_property": ["r²SCAN single point with electric field gradients, 2 runs (8 atoms): 15 s (1,215 k-points) and 23 s (2,700 k-points) on 16 vCPUs (AMD EPYC).", "r²SCAN single point (8 atoms, 576 k-points): 38 s on 4 vCPUs (Intel Xeon).", "Together these used 13 vCPU-minutes."]}}